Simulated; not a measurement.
{"formula": "Pt2SnS6", "space_group": "C2/m", "property": "point defect", "of": {"defect": "interstitial S"}, "method": {"name": "r²SCAN+rVV10 supercell at one k-point, searched from several starting structures in PBEsol, corrected for its size, and set against HSE06's band edges", "program": "VASP 6.6.1, with our DFT code for the band edges and the permittivity, and pydefect 0.10.1 for the correction"}, "notes": ["Charges from 0 to −2 were calculated, in a supercell of 54 atoms whose images lie 10.7 Å apart. There, at one mean-value k-point, away from Γ, VASP relaxed nine defect structures with PBEsol, and then, with r²SCAN+rVV10, the best at each charge that the defect held. A relaxation stops, often at its first step in the second functional, once it is predicted to gain under 4 meV more in the first or 8 meV in the second, and that gain is counted. One that runs out of steps may have up to 50 meV left. The size correction (after Kumagai and Oba) uses a static permittivity of 6.4 to 16.0 by axis.", "Only its likeliest places were calculated, so a lower one may have been missed. Only the nearest neighbours are listed, so longer bonds may be left out.", "The remaining notes are on the crystal's structure and ground state.", "The gap in r²SCAN+rVV10 is typically 20 to 30% too narrow, by our tests."], "structure": {"cell": {"a": 11.417, "b": 3.579, "c": 9.937, "beta": 113.78}, "sites": [["Pt", "4i", 0.3312, 0, 0.6641], ["Sn", "2a", 0, 0, 0], ["S", "4i", 0.0165, 0, 0.2647], ["S", "4i", 0.3206, 0, 0.42], ["S", "4i", 0.3257, 0, 0.9016]], "relaxed_in": "r²SCAN+rVV10", "starting_structure": "a calculated one from the Alexandria database"}, "values": {"host_band_gap_eV": 1.93, "stable_charges": [0], "further_charges_may_be_stable": true, "transition_levels": [], "formation_energy_with_fermi_level_at_valence_band_top_eV": {"0": 1.26, "-1": 3.83, "-2": 5.33}, "formation_energy_with_fermi_level_in_mid_gap_eV": 1.26, "growth_for_these_energies": {"favours_the_defect": "most", "chemical_potentials_from_elements_at_0_K_eV": {"S": 0.0}, "in_equilibrium_with": ["elemental S"]}, "opposite_growth": {"chemical_potentials_from_elements_at_0_K_eV": {"S": -0.31}, "in_equilibrium_with": ["solid PtSn₂S₆ from our own calculations", "solid PtS from the Materials Project"], "adds_to_formation_energy_eV": 0.31}}, "ground_state": {"method": "r²SCAN+rVV10", "program": "our DFT code", "energy_above_hull_meV_per_atom": 0, "magnetic_order": "none"}, "notes_on_the_results": {"notes": ["Aligned by the mean electrostatic potential, HSE06's valence-band top lies 0.27 eV below r²SCAN+rVV10's, and its conduction-band bottom 0.26 eV above r²SCAN+rVV10's, whose gap is 1.40 eV with the supercell's settings. These values leave out spin–orbit coupling, which widens the ground state's gap by 0.02 eV. Unless it is said below, a deep level stays put while those edges move, so its depth changes by that edge's shift.", "The defect is neutral at every Fermi level, with no level in the gap. No negative state was found to be stable in the gap (though the crossing (0/−2) lies only 0.11 eV inside the conduction band).", "At a charge of 0, it has 1 S at 1.97 Å and 1 Pt at 2.31 Å, and one S atom has moved 1.1 Å away from it.", "At a charge of −2 it or the atoms near it can rearrange, but the best such structure that was found misses being stable by 0.22 eV where it comes nearest: it has 1 S at 2.11 Å.", "No run was made at a positive charge, since the search stops where PBEsol shows no level of the defect's own for more holes, so such a state isn't ruled out."], "on_the_method": {"known_error": "This sort of defect wasn't checked systematically, but donors' levels deeper than 0.1 eV were 0.4 eV from measured ones on average, and anion vacancies' 0.6 eV; formation energies were 0.5 eV off for Schottky and Frenkel pairs, nearly all in halides, and a like calculation of neutral oxygen vacancies was 0.8 eV off."}}, "run_times": {"this_property": ["Our DFT code, r²SCAN single point, 2 runs (9 atoms): 9 s (54 k-points) and 17 s (240 k-points) on 4 vCPUs (AMD EPYC).", "Our DFT code, r²SCAN single point with band energies, 4 runs (9 atoms, 54 k-points): from 10 s (bands at 15 k-points) to 17 s (bands at 103 k-points) on 4 vCPUs (AMD EPYC), summing to 50 s.", "Our DFT code, HSE06 single point with band energies (9 atoms, 120 k-points, bands at 8 k-points): 2.9 min on 16 vCPUs (Intel Xeon).", "Our DFT code, r²SCAN single point with band energies (9 atoms, 135 k-points, bands at 4 k-points): 14 s on 4 vCPUs (Intel Xeon).", "Our DFT code, r²SCAN DFPT Γ-point phonons, permittivity and Born charges with their ground state (9 atoms, 120 k-points, further k-points of its own for the field's response): 1.8 min on 16 vCPUs (Intel Xeon).", "pydefect, finite-size charge corrections, 9 runs: 2 to 5 s each on 4 vCPUs (Intel Xeon), summing to 29 s.", "Its runs, timed or not, include those on the perfect crystal, and any on an element, but not those behind its hull of competing phases."]}}